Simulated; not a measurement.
{"formula": "Rb2PbNiF6", "space_group": "Fm-3m", "property": "band gap", "method": {"name": "HSE06, without phonons or spin–orbit coupling, but for the values that name the coupling", "program": "dft", "known_error": "In our tests on 44 magnetic insulators of 3d metals, HSE06 missed the measured gap, mostly an edge of absorption, by 0.7 eV on average, and was usually too wide."}, "notes": ["Whether the gap is direct is judged in the zone of the magnetic cell, which is twice as large as the crystal's primitive cell and folds its bands.", "Excitations within a partly filled d shell can absorb light far below this gap.", "That is with the moments along c, and is only an estimate, since a magnet's band edges may be other states in the two methods.", "The remaining notes are on the crystal's structure and ground state.", "r²SCAN+U can choose the wrong magnetic order, or give one to a crystal that really has none."], "values": {"band_gap_eV": 5.47, "gap_type": "indirect", "least_direct_gap_eV": 5.71, "band_gap_with_spin_orbit_eV": 5.11, "sizes_of_the_largest_moments_within_atomic_spheres_μB": {"Ni": 1.75}}, "structure": {"cell": {"a": 8.823}, "sites": [["Rb", "8c", 0.25, 0.25, 0.25], ["Pb", "4a", 0, 0, 0], ["Ni", "4b", 0.5, 0.5, 0.5], ["F", "24e", 0.2721, 0, 0]], "relaxed_in": "r²SCAN+U (U = 2.4 eV on Ni)", "starting_structure": "a calculated one from the Alexandria database"}, "ground_state": {"method": "r²SCAN+U", "program": "dft", "energy_above_hull_meV_per_atom": 25, "band_gap_eV": 4.47, "band_gap_with_spin_orbit_eV": 4.11, "magnetic_order": "antiferromagnetic"}, "notes_on_the_results": {"notes": ["The gap with spin–orbit coupling is HSE06's, less the 0.36 eV that the coupling takes from the gap in r²SCAN+U on this structure."]}, "run_times": {"this_property": ["HSE06 single point with band energies (20 atoms, 25 k-points, bands at 4 k-points, spin-polarised): 19 s on 16 vCPUs (AMD EPYC)."]}}